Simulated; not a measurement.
{"material": "amorphous Ge₄₂Si₂₂Te₃₆", "family": "selector and phase-change alloys", "design": {"base": "Ge", "second": "Si", "second_percent": 22, "third": "Te", "third_percent": 36, "fourth": null, "fourth_percent": 0}, "nominal_atomic_percent": {"Ge": 42.0, "Si": 22.0, "Te": 36.0}, "method": "One cell of this glass, which learned potentials quenched from the melt and DFT then relaxed. One cell's values scatter about the glass's. The melts were cooled under a load, which was chosen to bring six trial glasses near their measured densities. So fast a quench leaves more disorder than a real glass has, and the composition may really crystallise or unmix. VASP then calculated the cells in r²SCAN+rVV10 at one k-point, without spin. A learned potential proposes how the ions follow a strain or a field, and directions in which it slides are pinned. That can leave one cell's modulus a fifth too high. The moduli are Voigt's averages, an upper bound. Neighbours are counted within 0.4 Å of the sum of their covalent radii but not across four-membered rings, and their means are over the atoms. The mean bond length averages each kind of bond's median. The formation energy is from the elements' crystals and molecules, with no correction. The electrons' responses are plain r²SCAN's. The spectrum is of independent electrons on a finer mesh, with the empty bands raised by HSE06's shift. Tauc's line is fitted where α is 100,000 to 400,000 per cm. The index is at 1550 nm, from that spectrum alone. The index leaves out the defects' absorption, below the Tauc gap or under 0.25 eV in r²SCAN. A nearly gapless cell's index can be a fifth from the others'.", "check_against_measurements": {"summary": "Against measurements on chalcogenide films and glasses, this method's mean error, and its root-mean-square error in a change, were: density 3% low and 4% (32 cases, and 1 with no value); Young's modulus 14% low and 20% (32 cases); index 7% high and 11% (18 cases); dielectric constant κ 4% high and 24% (8 cases, and 2 with no value); Tauc gap 22% low and 29% (27 cases). Over amorphous materials of all sorts, they were 1% high and 2% for 50 bond lengths, and 1% high and 13% for 53 coordination numbers. Between like materials the Tauc gap did no better than predicting no change. There were too few cases to judge dielectric constant κ. No formation energy or thermal conductivity was compared.", "properties": {"density": {"bar": "met", "least_change_taken_as_resolved": "10%"}, "Young's modulus": {"bar": "missed, with an error in a change of 20%, against a bar of 13% and 44% for predicting no change", "least_change_taken_as_resolved": "22%"}, "refractive index": {"bar": "missed, with an error in a change of 11%, against a bar of 3.5% and 22% for predicting no change", "least_change_taken_as_resolved": "13%"}, "mean bond length": {"bar": "missed, with an error in a change of 2.7% among films, against a bar of 2% and 22% for predicting no change", "least_change_taken_as_resolved": "4%"}, "mean coordination number": {"bar": "missed, with an error in a change of 13% (15% among films), against a bar of 10% and 69% for predicting no change", "least_change_taken_as_resolved": "17%"}}, "failed": {"Tauc gap, between like materials": "an error in a change of 29%, against a bar of 9% and 24% for predicting no change"}}, "atoms_in_the_cell": {"Ge": 42, "Si": 22, "Te": 36}, "density_g_per_cm3": 4.91, "youngs_modulus_gpa": 42.4, "mean_coordination": 3.28, "mean_bond_length_angstrom": 2.565, "formation_energy_ev_per_atom": 0.102, "refractive_index": 4.34, "tauc_gap_ev": 0.633, "bulk_modulus_gpa": 29.039, "shear_modulus_gpa": 16.87, "hse06_gap_between_levels_at_gamma_ev": 0.669, "failures": ["It gave no response to a field. The electrons didn't reach self-consistency."], "structure_from_the_learned_potential": {"cubic_cell_side_angstrom": 14.081, "positions_angstrom": {"Ge": [[8.531, 11.458, 11.309], [1.294, 7.932, 8.61], [6.849, 8.17, 13.491], [10.858, 10.555, 11.581], [3.08, 6.273, 9.753], [10.599, 9.852, 3.135], [6.744, 4.284, 3.414], [7.413, 7.658, 9.826], [9.974, 3.372, 9.502], [12.056, 9.666, 9.532], [4.049, 4.011, 10.451], [7.355, 13.19, 12.682], [0.202, 10.246, 8.517], [12.714, 6.935, 5.033], [11.126, 6.003, 1.202], [1.196, 4.437, 5.929], [7.248, 13.219, 4.358], [13.803, 1.856, 0.067], [12.087, 3.02, 3.956], [5.152, 7.16, 8.677], [5.411, 6.325, 0.159], [8.007, 9.14, 7.875], [2.176, 12.963, 13.627], [3.207, 6.137, 3.42], [7.295, 9.556, 1.368], [12.119, 6.288, 7.823], [0.207, 12.142, 2.522], [1.785, 12.641, 4.755], [7.668, 4.811, 5.742], [7.0, 2.423, 6.146], [10.041, 1.802, 3.015], [3.619, 3.742, 6.491], [0.463, 0.068, 8.547], [8.766, 12.816, 0.665], [9.523, 10.478, 0.969], [2.961, 0.431, 8.277], [7.055, 9.27, 5.482], [7.18, 8.031, 3.287], [3.62, 14.059, 5.892], [5.604, 6.275, 2.593], [4.275, 2.511, 8.552], [12.371, 12.346, 12.522]], "Si": [[6.286, 13.353, 8.258], [10.69, 1.389, 12.144], [11.077, 2.237, 7.655], [7.892, 2.357, 10.236], [4.985, 10.465, 5.931], [5.899, 4.206, 13.319], [6.581, 1.617, 8.383], [8.361, 1.283, 12.296], [4.759, 2.027, 5.231], [8.594, 1.079, 4.904], [11.963, 0.318, 13.763], [6.788, 13.128, 2.003], [5.872, 1.135, 1.299], [5.074, 2.577, 3.0], [13.76, 13.2, 10.684], [3.806, 3.311, 12.735], [13.397, 1.958, 7.551], [10.568, 9.027, 13.405], [10.598, 0.007, 1.511], [3.08, 6.639, 13.704], [5.59, 12.732, 6.096], [7.315, 2.478, 0.022]], "Te": [[9.104, 7.008, 12.921], [9.727, 7.244, 3.416], [13.152, 7.344, 10.212], [6.383, 9.764, 11.424], [1.063, 0.866, 11.96], [6.698, 4.573, 10.867], [1.213, 7.209, 6.026], [1.644, 4.612, 13.074], [11.793, 12.826, 3.33], [3.117, 8.116, 11.678], [5.167, 5.922, 6.29], [8.326, 11.79, 8.665], [10.141, 0.141, 6.644], [1.368, 0.375, 1.704], [10.64, 9.035, 7.368], [9.555, 5.788, 8.695], [3.019, 3.72, 2.16], [11.052, 0.056, 10.036], [4.18, 9.56, 8.164], [2.989, 10.329, 4.405], [4.478, 0.881, 13.208], [12.642, 7.954, 0.212], [13.02, 9.455, 4.052], [0.218, 4.13, 8.459], [13.303, 5.113, 2.833], [10.759, 4.11, 5.899], [14.011, 1.591, 5.098], [11.443, 3.737, 11.644], [1.328, 11.205, 10.638], [8.872, 11.145, 4.884], [5.287, 11.216, 1.402], [2.071, 7.781, 1.575], [0.095, 11.111, 14.019], [4.345, 12.854, 9.777], [13.94, 12.293, 6.792], [8.79, 3.787, 1.714]]}}, "structure_relaxed_by_dft": {"cubic_cell_side_angstrom": 14.085, "positions_angstrom": {"Ge": [[8.476, 11.37, 11.325], [1.313, 8.046, 8.689], [6.851, 8.13, 13.51], [10.861, 10.572, 11.594], [2.958, 6.199, 9.794], [10.597, 9.941, 3.163], [6.844, 4.26, 3.382], [7.31, 7.636, 9.876], [10.03, 3.336, 9.521], [12.025, 9.645, 9.539], [4.128, 4.029, 10.461], [7.308, 13.123, 12.679], [0.102, 10.298, 8.425], [12.792, 6.946, 5.061], [11.111, 6.041, 1.277], [1.161, 4.475, 5.915], [7.256, 13.247, 4.351], [13.802, 1.834, 0.12], [12.083, 3.034, 3.903], [5.037, 7.188, 8.7], [5.391, 6.274, 0.177], [7.95, 9.11, 7.904], [2.147, 13.082, 13.533], [3.18, 6.014, 3.448], [7.267, 9.526, 1.402], [12.216, 6.227, 7.838], [0.232, 12.029, 2.469], [1.823, 12.697, 4.703], [7.744, 4.885, 5.742], [7.025, 2.499, 6.143], [10.043, 1.826, 2.969], [3.609, 3.805, 6.469], [0.461, 0.088, 8.539], [8.756, 12.788, 0.661], [9.484, 10.455, 0.98], [2.97, 0.433, 8.264], [7.03, 9.3, 5.485], [7.175, 7.991, 3.338], [3.642, 0.016, 5.879], [5.586, 6.227, 2.637], [4.286, 2.529, 8.544], [12.428, 12.311, 12.576]], "Si": [[6.306, 13.374, 8.285], [10.704, 1.291, 12.159], [11.081, 2.245, 7.616], [7.929, 2.339, 10.226], [4.988, 10.513, 5.962], [5.896, 4.145, 13.338], [6.615, 1.634, 8.363], [8.359, 1.206, 12.266], [4.78, 2.085, 5.218], [8.599, 1.127, 4.876], [11.983, 0.248, 13.803], [6.784, 13.109, 2.0], [5.886, 1.11, 1.301], [5.129, 2.567, 2.987], [13.701, 13.285, 10.698], [3.798, 3.308, 12.742], [13.399, 1.987, 7.536], [10.579, 9.02, 13.423], [10.583, 14.059, 1.514], [3.066, 6.652, 13.699], [5.61, 12.779, 6.116], [7.331, 2.405, 14.079]], "Te": [[9.123, 6.984, 12.933], [9.731, 7.337, 3.547], [13.144, 7.322, 10.239], [6.277, 9.71, 11.415], [1.012, 1.002, 11.914], [6.769, 4.553, 10.915], [1.27, 7.254, 6.05], [1.622, 4.629, 13.057], [11.855, 12.82, 3.309], [3.082, 8.147, 11.686], [5.179, 5.97, 6.29], [8.33, 11.783, 8.687], [10.163, 0.146, 6.591], [1.373, 0.336, 1.735], [10.57, 9.027, 7.387], [9.661, 5.789, 8.81], [3.136, 3.681, 1.965], [11.101, 14.08, 9.99], [4.039, 9.612, 8.149], [3.045, 10.391, 4.391], [4.479, 0.864, 13.215], [12.659, 7.989, 0.311], [12.993, 9.509, 4.129], [0.209, 4.147, 8.498], [13.316, 5.109, 2.744], [10.837, 4.157, 5.887], [13.953, 1.559, 5.073], [11.495, 3.635, 11.689], [1.255, 11.26, 10.548], [8.866, 11.187, 4.951], [5.274, 11.206, 1.342], [2.126, 7.777, 1.644], [0.15, 11.006, 13.94], [4.36, 12.9, 9.827], [13.847, 12.338, 6.748], [8.833, 3.8, 1.599]]}}, "run_times": ["melt and quench on a learned NEP in LAMMPS, and an anneal on PET-MAD-S 1.6, 6 runs (100 atoms): 840 to 899 s each on 4 vCPUs (AMD EPYC, Intel Xeon).", "r²SCAN+rVV10 relaxation in VASP, 6 runs (100 atoms): 392 to 1,400 s each on 16 vCPUs (AMD EPYC, Intel Xeon).", "r²SCAN response to a field in VASP, with no result: 5,037 s on 16 vCPUs (Intel Xeon).", "r²SCAN+rVV10 elastic constants in VASP, 6 runs (100 atoms): 746 to 2,351 s each on 16 vCPUs (AMD EPYC, Intel Xeon).", "HSE06 levels in VASP, 4 runs (100 atoms): 123 to 267 s each on 16 vCPUs (AMD EPYC, Intel Xeon).", "r²SCAN optical spectrum in VASP, 4 runs (100 atoms): 310 to 666 s each on 16 vCPUs (AMD EPYC).", "r²SCAN response to a field in VASP, 3 runs (100 atoms): 1,400 to 7,358 s each on 16 vCPUs (AMD EPYC, Intel Xeon).", "r²SCAN+rVV10 force constants in VASP, 2 runs (100 atoms): 456 to 518 s each on 16 vCPUs (Intel Xeon)."]}